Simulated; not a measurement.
{"material": "amorphous Si₅₃B₄₇ at 2.292 g/cm³", "family": "covalent amorphous films", "design": {"base": "B", "second": "Si", "second_percent": 53, "third": null, "third_percent": 0, "fourth": null, "fourth_percent": 0, "packing": 97}, "nominal_atomic_percent": {"B": 47.0, "Si": 53.0}, "method": "One cell of this glass, which learned potentials quenched from the melt and DFT then relaxed. One cell's values scatter about the glass's. Springs hindered gas molecules from forming while it was hot, and where there is Si they also hinder any O from bonding to C or H. The density is an input. So fast a quench leaves far more dangling bonds than a real film has, and the composition may really crystallise or unmix. VASP then calculated the cells in r²SCAN+rVV10 at one k-point, without spin. A cell counts as relaxed if no force is over 0.15 eV/Å. A learned potential proposes how the ions follow a strain or a field, and directions in which it slides are pinned. That can leave one cell's modulus a fifth too high. The moduli are Voigt's averages, an upper bound. Neighbours are counted within 0.4 Å of the sum of their covalent radii but not across four-membered rings, and their means are over the atoms other than hydrogen. The mean bond length averages each kind of bond's median, and leaves out bonds to hydrogen. The formation energy is from the elements' crystals and molecules, whose runs had their own cutoff and k-meshes, with no correction. The electrons' responses are plain r²SCAN's. The spectrum is of independent electrons on a finer mesh, with the empty bands raised by HSE06's shift. The index is at 633 nm, from ε∞ in a finite field, with that spectrum's dispersion. A defect's absorption can pull a cell's index below √ε∞.", "check_against_measurements": {"summary": "Against measurements on deposited films, at their measured densities, this method's mean error, and its root-mean-square error in a change, were: Young's modulus 15% high and 31% (9 cases, and 4 with no value); index 31% high and 76% (10 cases, and 7 with no value); dielectric constant κ 4% low and 23% (13 cases, and 1 with no value). Over amorphous materials of all sorts, they were 1% high and 2% for 50 bond lengths, and 1% high and 13% for 53 coordination numbers. The index did no better than predicting no change. No formation energy or thermal conductivity was compared.", "properties": {"Young's modulus": {"bar": "missed, with an error in a change of 31%, against a bar of 22% and 143% for predicting no change", "least_change_taken_as_resolved": "37%"}, "dielectric constant κ": {"bar": "missed, with an error in a change of 23%, against a bar of 15% and 40% for predicting no change", "least_change_taken_as_resolved": "27%"}, "mean bond length": {"bar": "missed, with an error in a change of 2.7% among films, against a bar of 2% and 22% for predicting no change", "least_change_taken_as_resolved": "4%"}, "mean coordination number": {"bar": "missed, with an error in a change of 13% (15% among films), against a bar of 10% and 69% for predicting no change", "least_change_taken_as_resolved": "17%"}}, "failed": {"refractive index": "an error in a change of 76%, against a bar of 3.5% and 18% for predicting no change"}}, "atoms_in_the_cell": {"B": 48, "Si": 54}, "density_g_per_cm3": 2.292, "youngs_modulus_gpa": 166.386, "mean_coordination": 4.863, "mean_bond_length_angstrom": 2.073, "formation_energy_ev_per_atom": 0.276, "pressure_gpa": -4.636, "bulk_modulus_gpa": 90.618, "shear_modulus_gpa": 69.677, "failures": [], "structure_from_the_learned_potential": {"cubic_cell_side_angstrom": 11.382, "positions_angstrom": {"B": [[2.402, 1.049, 8.911], [10.44, 11.15, 2.592], [2.68, 10.663, 8.614], [4.638, 10.548, 11.097], [10.957, 6.619, 0.652], [5.742, 2.072, 7.085], [5.982, 1.084, 8.518], [10.296, 7.745, 10.852], [9.206, 1.015, 2.417], [7.637, 0.334, 8.536], [1.759, 10.102, 0.833], [1.53, 1.198, 3.797], [1.185, 11.165, 9.343], [0.914, 9.454, 5.607], [5.957, 7.638, 0.17], [7.64, 10.498, 4.194], [1.614, 0.442, 1.049], [6.158, 5.888, 2.503], [10.837, 9.749, 6.456], [5.839, 2.984, 8.589], [7.571, 0.657, 1.689], [9.241, 11.268, 3.904], [7.53, 10.36, 1.262], [3.502, 11.128, 1.082], [9.068, 11.1, 1.254], [4.684, 6.844, 10.544], [0.669, 0.481, 2.5], [7.475, 3.75, 8.771], [6.037, 7.521, 1.927], [4.548, 5.132, 10.938], [9.851, 9.117, 9.9], [3.642, 9.734, 9.801], [1.835, 9.675, 10.265], [0.81, 10.989, 11.054], [6.751, 0.598, 7.007], [8.492, 0.977, 7.024], [6.732, 3.574, 7.166], [6.981, 6.402, 0.953], [7.724, 0.729, 3.435], [1.449, 8.798, 4.13], [3.264, 9.532, 0.152], [6.588, 10.932, 2.775], [3.373, 6.184, 0.188], [6.15, 5.982, 10.796], [3.41, 1.919, 10.385], [7.296, 2.116, 6.273], [4.516, 0.954, 0.067], [3.014, 1.471, 0.755]], "Si": [[7.667, 5.619, 9.456], [6.585, 10.253, 5.935], [9.699, 7.997, 6.175], [10.948, 10.332, 8.413], [8.86, 7.79, 3.936], [0.467, 8.195, 9.616], [0.393, 1.923, 5.626], [4.032, 2.155, 6.031], [3.086, 2.185, 2.672], [4.141, 3.681, 9.64], [3.996, 7.853, 1.106], [2.016, 4.357, 8.611], [7.319, 2.044, 9.874], [2.067, 2.378, 7.324], [2.66, 9.942, 6.614], [7.12, 2.372, 4.329], [4.373, 0.331, 9.387], [0.81, 3.09, 3.382], [4.805, 3.124, 4.043], [4.618, 8.986, 5.42], [6.344, 1.914, 0.609], [2.071, 5.107, 2.885], [5.889, 4.485, 0.962], [1.462, 5.582, 0.611], [0.682, 3.828, 10.493], [10.069, 2.95, 2.263], [10.264, 4.47, 0.422], [7.273, 8.967, 2.652], [4.5, 8.104, 8.962], [3.16, 0.359, 4.736], [7.914, 6.913, 7.471], [10.258, 10.586, 11.194], [10.32, 3.911, 5.782], [10.741, 7.466, 2.5], [6.557, 8.713, 7.801], [6.481, 9.592, 11.175], [3.15, 7.534, 7.151], [0.934, 6.782, 4.132], [9.989, 0.127, 5.771], [4.628, 6.57, 5.604], [1.197, 6.51, 7.959], [3.374, 8.852, 3.418], [0.519, 9.526, 2.417], [9.48, 1.209, 8.918], [6.626, 5.436, 6.193], [7.924, 9.825, 9.322], [11.19, 6.131, 6.089], [8.835, 3.05, 7.395], [7.509, 5.819, 4.0], [8.821, 3.942, 3.952], [4.408, 5.389, 3.532], [1.38, 1.602, 10.699], [4.463, 10.918, 2.877], [8.862, 6.297, 0.021]]}}, "structure_relaxed_by_dft": {"cubic_cell_side_angstrom": 11.382, "positions_angstrom": {"B": [[2.379, 1.078, 8.891], [10.488, 11.196, 2.607], [2.675, 10.694, 8.594], [4.671, 10.552, 11.063], [11.012, 6.69, 0.701], [5.728, 2.076, 7.082], [5.97, 1.098, 8.528], [10.297, 7.858, 10.93], [9.204, 1.021, 2.396], [7.616, 0.341, 8.541], [1.837, 10.13, 0.805], [1.514, 1.191, 3.818], [1.164, 11.197, 9.351], [0.832, 9.396, 5.574], [5.972, 7.655, 0.211], [7.613, 10.526, 4.197], [1.591, 0.455, 1.049], [6.172, 5.885, 2.517], [10.802, 9.741, 6.474], [5.822, 3.008, 8.583], [7.527, 0.656, 1.691], [9.195, 11.282, 3.874], [7.494, 10.358, 1.27], [3.486, 11.132, 1.039], [9.009, 11.097, 1.244], [4.711, 6.857, 10.522], [0.64, 0.539, 2.484], [7.473, 3.759, 8.791], [6.0, 7.524, 1.962], [4.568, 5.143, 10.9], [9.858, 9.142, 9.876], [3.652, 9.747, 9.757], [1.876, 9.715, 10.265], [0.806, 10.978, 11.063], [6.712, 0.601, 6.997], [8.462, 0.965, 7.01], [6.738, 3.587, 7.166], [6.967, 6.391, 0.995], [7.708, 0.751, 3.423], [1.332, 8.683, 4.101], [3.289, 9.545, 0.118], [6.566, 10.945, 2.786], [3.403, 6.172, 0.204], [6.169, 5.994, 10.809], [3.402, 1.941, 10.365], [7.292, 2.12, 6.266], [4.501, 0.956, 0.025], [2.996, 1.481, 0.72]], "Si": [[7.732, 5.641, 9.462], [6.502, 10.246, 5.926], [9.688, 7.994, 6.159], [10.911, 10.403, 8.439], [8.865, 7.768, 3.926], [0.468, 8.268, 9.605], [0.353, 1.93, 5.631], [4.022, 2.154, 6.023], [3.223, 2.056, 2.661], [4.143, 3.688, 9.607], [3.983, 7.898, 1.081], [2.039, 4.388, 8.596], [7.323, 2.05, 9.842], [2.039, 2.397, 7.303], [2.586, 9.929, 6.567], [7.148, 2.397, 4.324], [4.351, 0.334, 9.386], [0.879, 3.052, 3.349], [4.853, 3.116, 4.055], [4.579, 8.915, 5.344], [6.325, 1.903, 0.575], [2.112, 5.076, 2.917], [5.856, 4.492, 0.971], [1.491, 5.525, 0.655], [0.746, 3.805, 10.493], [10.115, 2.944, 2.235], [10.348, 4.513, 0.402], [7.282, 8.967, 2.688], [4.532, 8.13, 8.938], [3.135, 0.326, 4.773], [7.939, 6.93, 7.472], [10.365, 10.303, 0.119], [10.281, 3.912, 5.813], [10.824, 7.438, 2.609], [6.598, 8.732, 7.801], [6.468, 9.589, 11.16], [3.166, 7.492, 7.161], [0.962, 6.661, 4.219], [9.946, 0.096, 5.752], [4.642, 6.532, 5.637], [1.177, 6.548, 7.985], [3.291, 8.864, 3.38], [0.43, 9.6, 2.259], [9.514, 1.138, 8.871], [6.652, 5.433, 6.205], [7.922, 9.838, 9.336], [11.151, 6.116, 6.146], [8.821, 3.019, 7.434], [7.548, 5.79, 4.01], [8.871, 3.945, 3.925], [4.44, 5.351, 3.557], [1.379, 1.57, 10.681], [4.45, 10.958, 2.879], [8.874, 6.357, 0.082]]}}, "run_times": ["melt and quenches on learned NEPs in LAMMPS, and an anneal on PET-MAD-S 1.6, 6 runs (98 to 102 atoms): 4,352 to 4,834 s each on 4 vCPUs (AMD EPYC).", "r²SCAN+rVV10 relaxation in VASP, 6 runs (98 to 102 atoms): 378 to 835 s each on 16 vCPUs (AMD EPYC).", "r²SCAN response to a field in VASP, with no result, 2 runs: 32 to 2,284 s each on 16 vCPUs (AMD EPYC, Intel Xeon).", "r²SCAN+rVV10 elastic constants in VASP, 6 runs (98 to 102 atoms): 551 to 1,012 s each on 16 vCPUs (AMD EPYC, Intel Xeon).", "HSE06 levels in VASP, 4 runs (98 to 102 atoms): 63 to 81 s each on 16 vCPUs (AMD EPYC, Intel Xeon).", "r²SCAN optical spectrum in VASP, 4 runs (98 to 102 atoms): 220 to 437 s each on 16 vCPUs (AMD EPYC, Intel Xeon).", "r²SCAN response to a field in VASP, 2 runs (98 to 102 atoms): 1,134 to 2,135 s each on 16 vCPUs (AMD EPYC, Intel Xeon).", "r²SCAN+rVV10 force constants in VASP, 2 runs (98 to 102 atoms): 586 to 591 s each on 16 vCPUs (AMD EPYC, Intel Xeon)."]}